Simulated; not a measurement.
{"formula": "Eu3BiV4O16", "space_group": "C222", "property": "orbital make-up of the electronic states", "method": {"name": "r²SCAN, with Löwdin's projections of the states", "program": "our DFT code", "known_error": "In our tests on 61 crystals, our DFT code and VASP agreed within 0.05 eV on a centre and 1 point on a share nine times in ten, but another choice of orbitals often changes a share by 10 to 60% of itself, and typically moves a centre by 0.1 eV, or by 0.3 for an early metal's d and 0.7 for a metal's p."}, "notes": ["Our DFT code projects the states on free atoms' orbitals, made orthogonal by Löwdin's method, and our own script averages over energy, so counts and shares are approximate.", "A shell's centre is the mean energy of the middle 80% of its filled states, over all its element's atoms, and its marks are the means around their 10% and 90% points. Its count includes its share of the bonds, so a formally empty shell has one too.", "What a shell has below the lowest energy that is counted, as in the 2s bands of N, O and F, is left out, so its count can be short.", "Energies are from the valence-band top, and states are counted down to −12 eV, or −17 for Bi 6s. A shell may have gaps between its marks, so its centre is a mean and needn't be a level. Weight in a distant band can pull a mark far out, and the centre too.", "The shares of the highest filled and the lowest empty state are means over any states that are degenerate with them. Those within 0.3 eV can differ, since a flatter band nearby can outweigh that state.", "The rest of the states lies in shells that aren't named, such as most elements' outer s, or in no orbital, as between the atoms. Most metals' empty p shells aren't projected on, so their neighbours' counts and shares take in part of that weight.", "The d shell of Eu is wide enough to take in part of the neighbours' states, so its weight in the filled states can be too high.", "These states are calculated without spin–orbit coupling, which would split Bi 6p and Eu 4f.", "The remaining notes are on the crystal's structure and ground state.", "r²SCAN puts Eu's filled 4f levels too high, which narrows the gap of a compound of divalent Eu or closes it, and its volume can be 5% too small. It also binds trivalent Eu too weakly, by about 0.6 eV for each Eu atom beyond its usual error, in our test against measurement.", "Beside the open 4f shell of trivalent Ce, Eu or Yb, the gap in r²SCAN usually opens at the 4f levels, and was 4 to 8 times too narrow in our tests on five oxides.", "r²SCAN can choose the wrong magnetic order, or give one to a crystal that really has none."], "caution": "The crystal's structure or ground state is in some doubt; see the notes after the results.", "values": {"filled_shells": {"Eu 5d": {"electrons_per_atom": 1.1, "centre_eV": -2.85, "lower_mark_eV": -4.1, "upper_mark_eV": -1.3}, "Eu 4f": {"electrons_per_atom": 6.1, "centre_eV": -1.0, "lower_mark_eV": -1.9, "upper_mark_eV": -0.3}, "Bi 6s": {"electrons_per_atom": 1.8, "centre_eV": -7.34, "lower_mark_eV": -9.0, "upper_mark_eV": -0.4}, "Bi 6p": {"electrons_per_atom": 1.1, "centre_eV": -3.97, "lower_mark_eV": -4.4, "upper_mark_eV": -1.9}, "V 3d": {"electrons_per_atom": 2.9, "centre_eV": -3.22, "lower_mark_eV": -4.2, "upper_mark_eV": -2.0}, "O 2p": {"electrons_per_atom": 4.8, "centre_eV": -2.21, "lower_mark_eV": -3.9, "upper_mark_eV": -0.7}}, "shares_within_0.3_eV_of_the_valence_band_top_percent": {"O 2p": 47, "Eu 4f": 44, "Bi 6s": 4, "V 3d": 2, "Eu 5d": 1, "the rest": 2}, "shares_within_0.3_eV_of_the_conduction_band_bottom_percent": {"Eu 4f": 89, "O 2p": 8, "V 3d": 1, "the rest": 1}, "shares_of_the_highest_filled_state_percent": {"O 2p": 70, "Eu 4f": 12, "Bi 6s": 10, "V 3d": 5, "the rest": 3}, "shares_of_the_lowest_empty_state_percent": {"Eu 4f": 93, "O 2p": 4, "V 3d": 1, "the rest": 1}, "other_spins_edge_below_the_valence_band_top_eV": 0.11, "other_spins_edge_above_the_conduction_band_bottom_eV": 2.74, "top_and_bottom_have_opposite_spins": false}, "structure": {"cell": {"a": 6.38, "b": 10.285, "c": 10.259}, "sites": [["Eu", "2a", 0, 0, 0], ["Eu", "4k", 0.25, 0.25, 0.2488], ["Bi", "2c", 0.5, 0, 0.5], ["V", "2b", 0, 0.5, 0], ["V", "2d", 0, 0, 0.5], ["V", "4k", 0.25, 0.25, 0.7519], ["O", "8l", 0.0788, 0.3396, 0.6606], ["O", "8l", 0.0783, 0.1598, 0.8422], ["O", "8l", 0.17, 0.0909, 0.4085], ["O", "8l", 0.171, 0.4093, 0.0904]], "relaxed_in": "r²SCAN", "starting_structure": "a guess, made by putting other elements into another crystal's structure, and relaxing or resizing it with learned potentials"}, "ground_state": {"method": "r²SCAN", "program": "our DFT code", "energy_above_hull_meV_per_atom": 0, "magnetic_order": "ferromagnetic", "kind_of_order_is_decided_in_this_method": false}, "notes_on_the_results": {"notes": ["The remaining notes are on the crystal's structure and ground state.", "Its Eu has a moment of about 6 μB, which marks it as trivalent, or nearly so. The real trivalent ion has no moment in its ground state, since its orbital moment, which is left out here, cancels its spin. r²SCAN also puts its one empty majority-spin 4f level at or just above the Fermi level, which closes any real gap or makes it far too narrow.", "The magnetic order is undecided, since the lowest states are too close to rank with confidence.", "The gap depends on the order: in r²SCAN and on the same k-points, another state, with opposed spins and no net moment, has a gap that is 0.06 eV wider."]}, "run_times": {"this_property": ["Our DFT code, r²SCAN single point with density of states (24 atoms, 108 k-points, 600-point k-mesh for the density of states, spin-polarised): 6.4 min on 16 vCPUs (Intel Xeon)."]}}